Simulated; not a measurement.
{"formula": "PtO2", "space_group": "P6_3mc", "property": "point defect", "of": {"defect": "Cl on O's site", "site": ["O", "2b", "1/3", "2/3", 0.387]}, "method": {"name": "DD-RSH-CAM supercell at one k-point, with the atoms held where r²SCAN+rVV10 left them after a search in PBEsol, and corrected for its size", "program": "VASP 6.6.1, with our DFT code for the band gap and the permittivities, and pydefect 0.10.1 for the correction", "known_error": "Seventeen donors' levels were 0.19 eV from measured ones on average, but the six deeper than 0.1 eV were 0.4 off and the worst 1.7."}, "notes": ["Charges from +1 to −3 were calculated, in a supercell of 72 atoms whose images lie 10.3 Å apart. There, at one mean-value k-point, away from Γ, VASP relaxed 17 defect structures with PBEsol, and then, with r²SCAN+rVV10, the best at each charge that the defect held. A relaxation stops, often at its first step in the second functional, once it is predicted to gain under 4 meV more in the first or 8 meV in the second, and that gain is counted. One that runs out of steps may have up to 50 meV left. The size correction (after Kumagai and Oba) uses a static permittivity of 3.7 to 12.9 by axis. Of two sites it is on the one that is lowest at a charge of +1, by 0.00 eV in PBEsol. Its other charges were started only there, and on another site its levels may differ.", "Each charge's spin was chosen at a k-point that splits degenerate levels, and in PBEsol unless another came close there, so a higher one may be the true one. Only the nearest neighbours are listed, so longer bonds may be left out.", "The remaining notes are on the crystal's structure and ground state.", "In our tests on compounds of Rh, Ir, Pd, Pt or Au with oxygen or a halogen, the gap in r²SCAN+rVV10 was typically 30 to 50% narrower than HSE06's, which may itself be too wide."], "caution": "Some of these results are doubtful; see the notes after them.", "structure": {"cell": {"a": 3.118, "c": 8.246}, "sites": [["Pt", "2b", "1/3", "2/3", 0], ["O", "2a", 0, 0, 0.1133], ["O", "2b", "1/3", "2/3", 0.387]], "relaxed_in": "r²SCAN+rVV10", "starting_structure": "a calculated one from the Materials Project"}, "values": {"host_band_gap_eV": 3.58, "stable_charges": [1, 0, -1], "transition_levels": [{"charges": "+1/0", "above_valence_band_eV": 2.22, "below_conduction_band_eV": 1.36}, {"charges": "0/-1", "above_valence_band_eV": 3.51, "below_conduction_band_eV": 0.06}]}, "ground_state": {"method": "r²SCAN+rVV10", "program": "our DFT code", "energy_above_hull_meV_per_atom": 73, "magnetic_order": "none"}, "notes_on_the_results": {"notes": ["VASP then ran DD-RSH-CAM on three of the defect's structures and on the perfect cell, with the atoms held. Those are the states that were stable in r²SCAN or might become so, and the hybrid hasn't tested any other charge. The valence-band top is the perfect cell's highest level, moved by r²SCAN's step from its k-point to the true top, and the gap of 3.6 eV is DD-RSH-CAM's by our DFT code. These values leave out spin–orbit coupling, which widens the ground state's gap by 0.02 eV. DD-RSH-CAM's share of exact exchange falls from 100% at short range to 13% at long range, which is the inverse of the crystal's electronic permittivity, and is half way between at 0.3 Å. Where a band edge is made of d levels whose shell isn't full, DD-RSH-CAM's gap can be far too wide: by 1 to 3 eV in the monoxides from MnO to NiO (Liu et al., 2020, J. Phys.: Condens. Matter 32, 015502). In our tests it is 0.7 eV too wide in TiO₂, whose shell is empty, and in LiCoO₂, whose cobalt has no moment, it is 6.5 eV where HSE06 gives 4.2.", "As the Fermi level rises through the gap, the defect's charge goes from +1 to 0, then −1. (+1/0) lies 2.22 eV above the valence-band top and 1.36 eV below the conduction-band bottom. (0/−1) lies 3.51 eV above the valence-band top and 0.06 eV below the conduction-band bottom.", "Counting from the valence-band top, the study from r²SCAN+rVV10's energies, in HSE06's gap of 3.0 eV, has (+1/0) at 2.01 eV. That puts (+1/0) 1.03 eV below HSE06's conduction-band bottom.", "At a charge of +1, it has 3 Pt at 2.29 Å and 3 O at 2.65 Å, where O had 3 Pt at 2.03 Å, and lies 0.4 Å off the site. At a charge of 0, with one unpaired electron and 58% of the atoms' spin on one Pt, it has 3 Pt at 2.27 to 2.45 Å and 3 O at 2.61 to 2.68 Å, where O had 3 Pt at 2.03 Å, and lies 0.4 Å off the site. At a charge of −1, with two unpaired electrons and 50% of the atoms' spin on two Pt, it has 3 Pt at 2.32 to 2.36 Å and 3 O at 2.62 Å, where O had 3 Pt at 2.03 Å, and lies 0.4 Å off the site.", "At a charge of −1, DD-RSH-CAM leaves a force of 1.5 eV/Å, net of any in the perfect cell, on an atom, so that state might gain up to some tenths of an eV by relaxing.", "At a charge of −1 the extra electrons spread widely from each of the search's usual starting structures that settled in PBEsol, whose conduction band lies too low. So three distorted starting structures were relaxed again at a k-point where that band lies 0.34 eV higher. None gave a settled structure with those electrons localised in the gap. A DX centre isn't ruled out.", "The level (0/−1) lies so near the conduction-band bottom that the charge −1 may not be stable.", "The remaining notes are on the crystal's structure and ground state.", "The crystal lies 73 meV per atom above another structure of this formula, a measured one (COD 1530633) in space group Pnnm."]}, "run_times": {"this_property": ["Our DFT code, r²SCAN DFPT permittivity and Born charges with their ground state (6 atoms, 324 k-points, further k-points of its own for the field's response): 10 s on 4 vCPUs (AMD EPYC).", "Our DFT code, RPA@r²SCAN dielectric matrix at one q-point with its ground state (6 atoms, 9 k-points, 623 empty bands, 150 eV screening cutoff): 12 s on 4 vCPUs (Intel Xeon).", "Our DFT code, DD-RSH-CAM single point (6 atoms, 192 k-points): 18 s on 16 vCPUs (Intel Xeon).", "Our DFT code, DD-RSH-CAM's screened stand-in single point with band energies (6 atoms, 192 k-points, bands at 5 k-points): 38 s on 16 vCPUs (Intel Xeon).", "Our DFT code, r²SCAN single point, 2 runs (6 atoms): 5 s (192 k-points) and 7 s (720 k-points) on 4 vCPUs (AMD EPYC).", "Our DFT code, r²SCAN single point with band energies, 3 runs (6 atoms, 192 k-points): from 6 s (bands at 30 k-points) to 8 s (bands at 89 k-points) on 4 vCPUs (AMD EPYC), summing to 20 s.", "Our DFT code, HSE06 single point with band energies (6 atoms, 192 k-points, bands at 5 k-points): 35 s on 16 vCPUs (Intel Xeon).", "Our DFT code, r²SCAN single point with band energies (6 atoms, 324 k-points, bands at 4 k-points): 9 s on 4 vCPUs (Intel Xeon).", "Our DFT code, r²SCAN DFPT Γ-point phonons, permittivity and Born charges with their ground state (6 atoms, 324 k-points, further k-points of its own for the field's response): 71 s on 4 vCPUs (Intel Xeon).", "pydefect, finite-size charge corrections, 22 runs: 2 to 3 s each on 4 vCPUs, summing to 51 s.", "Its runs, timed or not, include those on the perfect crystal, and the semilocal search for the defect's structures."]}}